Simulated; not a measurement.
{"formula": "MgWPt6", "space_group": "P4/mmm", "property": "relaxed structure and formation energy", "method": {"name": "r²SCAN", "program": "our DFT code", "known_error": "On alloys and other crystals with few anions or none in our tests, it missed measured formation enthalpies by 0.05 eV per atom and volumes by 1.5% on average. Its competing phases and elements may have used any of our builds. Put on one zero, their energies agreed within 0.13 meV per atom in nine of ten, but about one magnetic run in fifty ended in another state."}, "notes": ["A learned potential took the relaxation's first steps, and DFT finished it. No distortion of lower symmetry was looked for, except any that an order of spins or orbitals brings, so the crystal may be unstable against one.", "The values with spin–orbit coupling rest on a further run, with no atom moved and the spins started along c. All the others leave it out. In our tests on six compounds, our DFT code and VASP differed by 0.01 eV per atom on average in the coupling's effect on the formation energy.", "The hull is built from a list of measured and predicted phases of these elements, in the same method. Most of those were relaxed by a learned potential and then loosely by DFT, which in a few left the potential's cell as it was.", "In our tests the cohesive energies of 22 transition metals missed by 0.4 eV per atom on average, and a compound carries its elements' errors in proportion.", "The states at the Fermi level are averaged over about 0.1 eV.", "A label such as Pt1 counts that element's sites, in the structure's order.", "The formation energy is relative to hcp Mg, bcc W and fcc Pt.", "Our list of phases has no other structure of this formula, so none was compared."], "caution": "Some of these results are doubtful; see the notes after them.", "values": {"formation_energy_eV_per_atom": -0.478, "energy_above_hull_meV_per_atom": 0, "cohesive_energy_eV_per_atom": 5.95, "band_gap_eV": 0.0, "states_at_fermi_level_per_eV_per_atom": 0.5, "unenhanced_sommerfeld_coefficient_mJ_per_K2_per_mol_of_atoms": 1.18, "density_g_per_cm3": 18.76, "volume_Å3_per_atom": 15.25, "magnetic_order": "antiferromagnetic", "kind_of_order_is_decided_in_this_method": false, "net_moment_μB_per_formula_unit": 0.0, "formation_energy_with_spin_orbit_eV_per_atom": -0.454, "band_gap_with_spin_orbit_eV": 0.0, "states_at_fermi_level_with_spin_orbit_per_eV_per_atom": 0.51, "dimensions_of_bonding": 3, "is_polar": false, "nearest_neighbours_Å": {"Pt–Pt": 2.74, "W–Pt": 2.74, "Mg–Pt": 2.79}, "neighbours": {"Mg": "12 Pt (4 at 2.79 and 8 at 2.83 Å) [cuboctahedron]", "W": "12 Pt (8 at 2.74 and 4 at 2.79 Å) [cuboctahedron]", "Pt1": "4 Mg at 2.79 Å and 8 Pt at 2.83 Å [cuboctahedron]", "Pt2": "8 Pt at 2.74 Å and 4 W at 2.79 Å [cuboctahedron]", "Pt3": "2 W at 2.74 Å, 8 Pt (2 at 2.74, 4 at 2.79 and 2 at 2.83 Å) and 2 Mg at 2.83 Å [cuboctahedron]"}, "shortest_distances_of_other_pairs_Å": {"Mg–W": 3.93, "Mg–Mg": 3.94, "W–W": 3.94}, "lowest_mixture_of_other_formulas": [{"formula": "Mg2WPt9", "space_group": "P4/mmm", "share_of_atoms": 0.75, "formation_energy_eV_per_atom": -0.534, "structure_is_from": "Alexandria"}, {"formula": "WPt4", "space_group": "I4/m", "share_of_atoms": 0.156, "formation_energy_eV_per_atom": -0.276, "structure_is_by_analogy": true}, {"formula": "WPt2", "space_group": "Immm", "share_of_atoms": 0.094, "formation_energy_eV_per_atom": -0.348, "structure_is_from": "the Materials Project"}], "energy_above_that_mixture_meV_per_atom": -2}, "structure": {"cell": {"a": 3.942, "c": 7.853}, "sites": [["Mg", "1a", 0, 0, 0], ["W", "1b", 0, 0, 0.5], ["Pt", "1c", 0.5, 0.5, 0], ["Pt", "1d", 0.5, 0.5, 0.5], ["Pt", "4i", 0, 0.5, 0.2582]], "relaxed_in": "r²SCAN", "before_relaxation": {"source": "a calculated one from the Open Quantum Materials Database", "space_group": "P4/mmm", "cell": {"a": 3.964, "c": 7.897}, "sites": [["Mg", "1a", 0, 0, 0], ["W", "1b", 0, 0, 0.5], ["Pt", "1c", 0.5, 0.5, 0], ["Pt", "1d", 0.5, 0.5, 0.5], ["Pt", "4i", 0, 0.5, 0.2581]]}}, "notes_on_the_results": {"notes": ["The relaxed crystal is itself among the listed phases, one from OQMD.", "The magnetic order is undecided, since the lowest states are too close to rank with confidence. DFT often gives a metal weak moments that the real one lacks, so this one's may not be real.", "The moments vanish in a run with spin–orbit coupling, so the magnetic order that is given may exist only without it."]}, "run_times": {"relaxation_and_ground_state": ["The learned potential PET-MAD, first guess at the structure, which DFT may not use (8 atoms): 15 s on 4 vCPUs (Intel Xeon).", "Our DFT code, r²SCAN single point, 14 runs: from 6 s (8 atoms, 64 k-points, spin-polarised) to 44 s (8 atoms, 784 k-points, spin-polarised) on 4 vCPUs (AMD EPYC), summing to 5.0 min.", "Our DFT code, r²SCAN single point, 4 runs (16 atoms, spin-polarised): from 12 s (200 k-points, light settings) to 18 s (392 k-points) on 16 vCPUs (AMD EPYC), summing to 65 s.", "Our DFT code, r²SCAN relaxation, 4 runs (spin-polarised): from 11 s (8 atoms, 294 k-points, 5 steps) to 46 s (16 atoms, 392 k-points, 4 steps) on 16 vCPUs (AMD EPYC), summing to 95 s.", "Our DFT code, r²SCAN single point with band energies (16 atoms, 392 k-points, bands at 111 k-points, spin-polarised): 57 s on 16 vCPUs (AMD EPYC).", "Our DFT code, r²SCAN single point with density of states (16 atoms, 98 k-points, 784-point k-mesh for the density of states, spin-polarised): 31 s on 16 vCPUs (AMD EPYC).", "Our DFT code, r²SCAN+SOC single point with density of states, 2 runs (16 atoms, 98 k-points, 784-point k-mesh for the density of states): 88 to 97 s each on 16 vCPUs (AMD EPYC).", "Our DFT code, r²SCAN+SOC single point with density of states (16 atoms, 98 k-points, 784-point k-mesh for the density of states): 13 min on 16 vCPUs (AMD EPYC).", "Together these used 5.8 vCPU-hours."]}}